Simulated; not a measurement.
{"material": "TiAl₂ on GaN(10-10)", "family": "contacts to nitride semiconductors", "design": {"semiconductor": "GaN", "face": "(10-10)", "contact": "TiAl2"}, "name": "TiAl₂ on GaN(10-10)", "semiconductor": "GaN", "semiconductor_face": "(10-10)", "contact": "TiAl2", "contact_structure": "relaxed from COD 1528043", "contact_space_group": "Cmmm", "spin": "none, so any magnetic order is left out", "terminating_element": null, "segregated_element": null, "method": "Periodic cells of alternating semiconductor and contact, each with two interfaces and its own orientation of the contact, which takes the strain. The learned potential PET-MAD chose each cell's endings and arrangement. Our DFT code then relaxed all but the semiconductor's middle in r²SCAN (PAW, 480 eV). A barrier joins r²SCAN's Fermi level to the bulk's HSE06 band edges through the electrostatic potential in that middle, with spin–orbit coupling in the valence edge. It and the interface energy are means of the cell's two interfaces. The interface energy is against the bulk semiconductor and the strained contact, whose strain energy is the learned potential's, at the chemical potentials given, which are in the middle of any range that is left free, and against the pure element for any added atoms. That with no reservoir has each cell at the potentials that favour it least, of those that the two crystals allow. A relaxation has settled once its forces are under 0.12 eV/Å and the next step promises under 0.03 eV, or once they are under 0.35 eV/Å and two steps have gained under 0.03 eV.", "check_against_measurements": {"summary": "This method failed its comparison with measurements on such contacts. Against published electron barriers of 13 contacts on GaN and AlN, it was 1.16 eV off (root mean square), though studies of n-type and p-type layers differ by more than that among themselves. Within one study, the difference between two contacts was 1.00 eV off, which is worse than the 0.42 eV of predicting none. AlGaN₂, BN, most compounds and interface energies are unchecked. That comparison came before the search was made to favour stoichiometric faces, and a rerun of most of its cases was still worse than predicting none. The calculated gaps of GaN and AlN are 3.15 and 5.61 eV, against a measured 3.43 (Liu et al., MRS Proceedings) and 6.02 (Physical Review B 82, 075208, 2010). So these values are this method's, and aren't known to be a real contact's.", "properties": {}}, "notes": ["every interface is clean and at 0 K; the search lets the outer 3 to 4 Å of each crystal mix, which for a reactive metal can take up most or all of the contact, as that may be only 11 Å thick", "the search is short and can miss the lowest arrangement, and the barriers have no image lowering or band bending", "the k-mesh is shifted to leave out the zone's centre, so states at a band's very edge aren't sampled; a negative barrier means that the Fermi level lies in the band, and its size is rough", "VASP supplied the band edges' small steps from the k-mesh to the true extrema, and the spin–orbit shift", "in choosing the cells, any more or less N than a stoichiometric face has was priced at whichever end of the semiconductor's range of chemical potentials favours it least"], "caution": "Some of these results are doubtful; see the notes after them.", "electron_barrier_eV": 0.72, "hole_barrier_eV": 2.44, "hse06_band_gap_eV": 3.15, "interface_energy_J_per_m2": 0.64, "interface_energy_with_no_reservoir_J_per_m2": 1.12, "values_are": "means over the cells", "cells_without_a_result": 0, "barrier_standard_error_eV": 0.27, "barrier_standard_error_is": "from the 0.27 eV by which such a contact's cells usually scatter", "chemical_potentials_against_the_elements_eV": {"Ga": -0.65, "N": -0.65, "Ti": -0.71, "Al": -0.36}, "cells": [{"contact_face": "(111)", "contact_strains_percent": [2.3, -6.5], "area_angstrom2": 66.2, "formula": "Al34Ga65N70Ti18", "electron_barrier_eV": 0.72, "hole_barrier_eV": 2.44, "interface_energy_J_per_m2": 0.64, "rough_electron_barriers_at_the_semiconductors_upper_and_lower_faces_from_the_field_in_its_middle_eV": [0.78, 0.66], "k_mesh": [4, 4, 1], "largest_force_eV_per_angstrom": 0.089, "relaxation_settled": true, "thickest_mixed_layer_angstrom": 2.1, "contact_atoms": 52, "contact_atoms_over_3.6_angstrom_from_the_semiconductors": 24, "structure_from_the_learned_potential": {"lattice_angstrom": [[-6.377, 0.0, 0.0], [-3.188, -10.388, 0.0], [-0.23, -1.96, 35.683]], "species": ["Al", "Ti", "Al", "Ti", "Al", "Al", "Al", "Al", "Al", "Al", "Al", "Ti", "Ti", "Ti", "Ti", "N", "Ga", "Al", "N", "N", "N", "Ga", "Ga", "Ga", "Ga", "N", "N", "N", "Ga", "N", "Ga", "N", "Ga", "N", "Ga", "N", "Ga", "N", "Ga", "Ga", "N", "Ga", "N", "N", "Ga", "Ga", "N", "N", "N", "N", "N", "Ga", "Ga", "Ga", "Ga", "Ga", "N", "Ga", "N", "Ga", "N", "Ga", "N", "Ga", "N", "Ga", "N", "Ga", "N", "Ga", "N", "Ga", "N", "Ga", "N", "Ga", "N", "Ga", "N", "Ga", "N", "Ga", "N", "Ga", "N", "Ga", "N", "Ga", "N", "Ga", "N", "Ga", "N", "Ga", "N", "Ga", "N", "Ga", "N", "Ga", "N", "Ga", "N", "Ga", "N", "Ga", "N", "Ga", "N", "Ga", "N", "Ga", "N", "Ga", "N", "Ga", "N", "Ga", "N", "Ga", "Ga", "Ga", "Ga", "N", "N", "N", "N", "N", "N", "N", "N", "Ga", "Ga", "Ga", "Ga", "Ga", "Ga", "Ga", "Ga", "N", "N", "N", "N", "N", "N", "N", "Ga", "Ga", "N", "Al", "Al", "Ti", "Ti", "Al", "Al", "N", "N", "Al", "Al", "Al", "Al", "Ti", "Ti", "Ti", "Ti", "Al", "Al", "Al", "Al", "Al", "Al", "Al", "Al", "Ti", "Ti", "Ti", "Ti", "Al", "Al", "Al", "Al", "Al", "Al", "Al", "Al", "Ti", "Ti"], "cartesian_positions_angstrom": [[-6.683, -3.946, -15.9], [-5.732, -1.391, -16.03], [-8.318, -9.121, -15.742], [-7.36, -6.568, -15.869], [-5.544, -8.334, -15.008], [-4.831, -5.736, -15.003], [-3.209, -0.537, -15.025], [-3.974, -3.159, -15.006], [-1.331, -2.184, -14.312], [-3.024, -7.455, -13.935], [-5.354, -1.392, -13.411], [-4.02, -9.923, -13.243], [-6.093, -4.307, -13.053], [-2.984, -4.83, -13.014], [-7.072, -9.36, -12.973], [-8.62, -10.261, -12.194], [-5.059, -7.625, -12.086], [-7.651, -6.906, -12.002], [-5.354, -9.714, -11.929], [-7.66, -4.94, -11.961], [-4.566, -4.684, -11.882], [-1.737, -2.519, -11.896], [-4.26, -2.732, -11.771], [-4.915, -0.067, -10.211], [-1.713, 0.019, -10.128], [-4.807, -7.188, -10.161], [-7.982, -7.113, -10.138], [-1.543, -1.953, -10.074], [-4.733, -5.256, -10.041], [-4.704, -1.998, -10.038], [-7.911, -5.17, -9.972], [-3.267, -9.766, -9.263], [-3.195, -7.813, -9.264], [-6.513, -9.776, -9.235], [-6.415, -7.823, -9.215], [-3.146, -4.55, -9.158], [-6.319, -2.608, -9.171], [-6.307, -4.554, -9.154], [-3.131, -2.596, -9.095], [-0.027, -0.0, -7.375], [-3.195, -7.171, -7.405], [-3.234, 0.002, -7.357], [-6.383, -7.166, -7.382], [-6.364, -1.958, -7.351], [-3.17, -5.219, -7.312], [-6.353, -5.212, -7.308], [-3.169, -1.95, -7.304], [-4.809, -9.753, -6.466], [-8.006, -9.749, -6.448], [-1.576, -4.56, -6.428], [-4.763, -4.56, -6.424], [-4.786, -7.8, -6.452], [-7.983, -7.797, -6.447], [-4.776, -2.6, -6.413], [-1.572, -2.599, -6.408], [-1.592, -5.199, -4.581], [-7.973, -7.153, -4.614], [-4.78, -5.201, -4.58], [-4.783, -7.155, -4.616], [-7.976, -10.384, -4.593], [-4.783, -1.952, -4.595], [-4.785, -10.382, -4.6], [-1.59, -1.951, -4.592], [-3.188, -7.789, -3.682], [-3.188, -9.746, -3.682], [-6.377, -7.789, -3.682], [-6.377, -9.746, -3.682], [-6.377, -2.595, -3.682], [-6.377, -4.552, -3.682], [-3.188, -2.595, -3.682], [-3.188, -4.552, -3.682], [-6.377, -5.192, -1.841], [-6.377, -7.148, -1.841], [-3.188, -5.192, -1.841], [-3.188, -7.148, -1.841], [-6.377, -10.386, -1.841], [-3.188, -1.955, -1.841], [-3.188, -10.386, -1.841], [-6.377, -1.955, -1.841], [-7.971, -7.789, -0.92], [-7.971, -9.746, -0.92], [-4.783, -7.789, -0.92], [-4.783, -9.746, -0.92], [-4.783, -2.595, -0.92], [-4.783, -4.552, -0.92], [-1.594, -2.595, -0.92], [-1.594, -4.552, -0.92], [-4.783, -5.192, 0.92], [-4.783, -7.148, 0.92], [-1.594, -5.192, 0.92], [-7.971, -7.148, 0.92], [-4.783, -10.386, 0.92], [-1.594, -1.955, 0.92], [-7.971, -10.386, 0.92], [-4.783, -1.955, 0.92], [-6.377, -7.789, 1.841], [-6.377, -9.746, 1.841], [-3.188, -7.789, 1.841], [-3.188, -9.746, 1.841], [-3.188, -2.595, 1.841], [-3.188, -4.552, 1.841], [-6.377, -2.595, 1.841], [-6.377, -4.552, 1.841], [-3.188, -5.192, 3.682], [-3.188, -7.148, 3.682], [-6.377, -5.192, 3.682], [-6.377, -7.148, 3.682], [-3.188, -10.386, 3.682], [-6.377, -1.955, 3.682], [-6.377, -10.386, 3.682], [-3.188, -1.955, 3.682], [-4.779, -7.792, 4.586], [-4.782, -9.746, 4.608], [-7.968, -7.785, 4.597], [-7.967, -9.742, 4.6], [-1.596, -2.594, 4.591], [-1.599, -4.55, 4.598], [-4.784, -2.591, 4.598], [-4.785, -4.544, 4.587], [-4.799, -5.193, 6.394], [-4.758, 0.0, 6.414], [-7.993, -5.193, 6.416], [-1.584, 0.0, 6.43], [-4.762, -7.15, 6.44], [-1.61, -1.952, 6.453], [-7.949, -7.15, 6.47], [-4.799, -1.953, 6.474], [-6.394, -4.554, 7.307], [-3.224, -4.547, 7.327], [-3.156, -9.74, 7.333], [-6.365, -9.756, 7.368], [-3.173, -7.784, 7.358], [-6.338, -7.804, 7.359], [-6.408, -2.604, 7.364], [-3.197, -2.588, 7.369], [-6.401, -5.217, 9.102], [-6.295, -0.001, 9.117], [-3.304, -5.191, 9.127], [-3.149, 0.023, 9.203], [-6.233, -7.163, 9.232], [-3.186, -7.132, 9.251], [-3.185, -1.933, 9.272], [-6.486, -1.948, 9.27], [-1.657, -4.492, 9.905], [-4.697, -9.704, 10.013], [-4.88, -4.512, 10.039], [-4.827, -2.551, 10.106], [-7.9, -7.668, 10.132], [-7.93, -9.65, 10.147], [-4.67, -7.828, 10.166], [-1.675, -2.619, 10.17], [-3.866, -10.009, 11.775], [-1.904, -4.858, 11.779], [-5.464, -4.634, 11.856], [-7.407, -9.78, 12.005], [-2.005, -2.897, 12.19], [-3.862, -8.141, 12.218], [-6.834, -6.988, 12.499], [-5.247, -1.826, 12.559], [-2.639, -1.254, 13.172], [-4.2, -6.467, 13.195], [-3.589, -3.746, 13.554], [-5.317, -8.976, 13.59], [-8.822, -8.312, 14.012], [-7.181, -3.117, 13.996], [-0.273, -0.454, 14.369], [-1.831, -5.656, 14.373], [-4.758, -2.2, 15.222], [-6.37, -7.395, 15.246], [-5.541, -4.832, 15.155], [-7.19, -10.022, 15.198], [-2.845, -4.005, 16.112], [-4.453, -9.209, 16.147], [-2.273, -1.376, 16.054], [-3.85, -6.59, 16.036], [-5.78, -0.6, 17.076], [-7.36, -5.782, 17.044], [-6.773, -3.147, 16.968], [-8.375, -8.346, 17.023], [-6.496, -10.149, 17.966], [-4.877, -4.985, 17.906], [-4.088, -2.344, 17.953], [-5.696, -7.563, 17.96], [-1.442, -1.57, 18.838], [-3.042, -6.759, 18.839], [-3.985, -9.318, 18.847], [-2.414, -4.13, 18.767]]}, "structure_relaxed_in_r2scan": {"lattice_angstrom": [[-6.377, 0.0, 0.0], [-3.188, -10.388, 0.0], [-0.228, -1.935, 35.662]], "species": ["Al", "Ti", "Al", "Ti", "Al", "Al", "Al", "Al", "Al", "Al", "Al", "Ti", "Ti", "Ti", "Ti", "N", "Ga", "Al", "N", "N", "N", "Ga", "Ga", "Ga", "Ga", "N", "N", "N", "Ga", "N", "Ga", "N", "Ga", "N", "Ga", "N", "Ga", "N", "Ga", "Ga", "N", "Ga", "N", "N", "Ga", "Ga", "N", "N", "N", "N", "N", "Ga", "Ga", "Ga", "Ga", "Ga", "N", "Ga", "N", "Ga", "N", "Ga", "N", "Ga", "N", "Ga", "N", "Ga", "N", "Ga", "N", "Ga", "N", "Ga", "N", "Ga", "N", "Ga", "N", "Ga", "N", "Ga", "N", "Ga", "N", "Ga", "N", "Ga", "N", "Ga", "N", "Ga", "N", "Ga", "N", "Ga", "N", "Ga", "N", "Ga", "N", "Ga", "N", "Ga", "N", "Ga", "N", "Ga", "N", "Ga", "N", "Ga", "N", "Ga", "N", "Ga", "N", "Ga", "N", "Ga", "Ga", "Ga", "Ga", "N", "N", "N", "N", "N", "N", "N", "N", "Ga", "Ga", "Ga", "Ga", "Ga", "Ga", "Ga", "Ga", "N", "N", "N", "N", "N", "N", "N", "Ga", "Ga", "N", "Al", "Al", "Ti", "Ti", "Al", "Al", "N", "N", "Al", "Al", "Al", "Al", "Ti", "Ti", "Ti", "Ti", "Al", "Al", "Al", "Al", "Al", "Al", "Al", "Al", "Ti", "Ti", "Ti", "Ti", "Al", "Al", "Al", "Al", "Al", "Al", "Al", "Al", "Ti", "Ti"], "cartesian_positions_angstrom": [[-6.677, -3.963, -15.872], [-5.688, -1.409, -16.014], [-8.298, -9.137, -15.768], [-7.353, -6.589, -15.888], [-5.534, -8.342, -15.004], [-4.847, -5.746, -14.951], [-3.197, -0.534, -15.024], [-3.914, -3.177, -14.983], [-1.281, -2.14, -14.318], [-3.0, -7.467, -13.942], [-5.296, -1.362, -13.409], [-4.048, -9.947, -13.271], [-6.109, -4.293, -13.028], [-3.042, -4.883, -12.995], [-7.062, -9.314, -12.962], [-8.572, -10.261, -12.186], [-5.01, -7.564, -12.108], [-7.64, -6.869, -12.03], [-5.328, -9.662, -11.914], [-7.655, -4.92, -11.955], [-4.588, -4.667, -11.842], [-1.788, -2.495, -11.944], [-4.272, -2.734, -11.752], [-4.914, -0.064, -10.229], [-1.708, 0.031, -10.149], [-4.802, -7.161, -10.134], [-7.965, -7.102, -10.143], [-1.554, -1.94, -10.081], [-4.742, -5.24, -10.022], [-4.719, -1.984, -10.005], [-7.918, -5.16, -9.988], [-3.263, -9.753, -9.258], [-3.184, -7.8, -9.284], [-6.509, -9.764, -9.23], [-6.406, -7.813, -9.232], [-3.146, -4.533, -9.144], [-6.337, -2.591, -9.18], [-6.322, -4.536, -9.138], [-3.134, -2.578, -9.104], [-0.027, 0.008, -7.392], [-3.189, -7.163, -7.397], [-3.233, 0.01, -7.374], [-6.382, -7.159, -7.373], [-6.37, -1.948, -7.339], [-3.169, -5.211, -7.322], [-6.359, -5.206, -7.317], [-3.169, -1.942, -7.293], [-4.808, -9.747, -6.463], [-8.006, -9.746, -6.446], [-1.578, -4.553, -6.417], [-4.765, -4.554, -6.42], [-4.783, -7.795, -6.463], [-7.981, -7.794, -6.455], [-4.779, -2.594, -6.423], [-1.574, -2.592, -6.411], [-1.592, -5.199, -4.587], [-7.973, -7.153, -4.607], [-4.78, -5.2, -4.589], [-4.782, -7.155, -4.611], [-7.976, -10.384, -4.604], [-4.783, -1.953, -4.59], [-4.785, -10.38, -4.61], [-1.59, -1.949, -4.583], [-3.188, -7.789, -3.682], [-3.188, -9.746, -3.682], [-6.377, -7.789, -3.682], [-6.377, -9.746, -3.682], [-6.377, -2.595, -3.682], [-6.377, -4.552, -3.682], [-3.188, -2.595, -3.682], [-3.188, -4.552, -3.682], [-6.377, -5.192, -1.841], [-6.377, -7.148, -1.841], [-3.188, -5.192, -1.841], [-3.188, -7.148, -1.841], [-6.377, -10.386, -1.841], [-3.188, -1.955, -1.841], [-3.188, -10.386, -1.841], [-6.377, -1.955, -1.841], [-7.971, -7.789, -0.92], [-7.971, -9.746, -0.92], [-4.783, -7.789, -0.92], [-4.783, -9.746, -0.92], [-4.783, -2.595, -0.92], [-4.783, -4.552, -0.92], [-1.594, -2.595, -0.92], [-1.594, -4.552, -0.92], [-4.783, -5.192, 0.92], [-4.783, -7.148, 0.92], [-1.594, -5.192, 0.92], [-7.971, -7.148, 0.92], [-4.783, -10.386, 0.92], [-1.594, -1.955, 0.92], [-7.971, -10.386, 0.92], [-4.783, -1.955, 0.92], [-6.377, -7.789, 1.841], [-6.377, -9.746, 1.841], [-3.188, -7.789, 1.841], [-3.188, -9.746, 1.841], [-3.188, -2.595, 1.841], [-3.188, -4.552, 1.841], [-6.377, -2.595, 1.841], [-6.377, -4.552, 1.841], [-3.188, -5.192, 3.682], [-3.188, -7.148, 3.682], [-6.377, -5.192, 3.682], [-6.377, -7.148, 3.682], [-3.188, -10.386, 3.682], [-6.377, -1.955, 3.682], [-6.377, -10.386, 3.682], [-3.188, -1.955, 3.682], [-4.779, -7.793, 4.6], [-4.781, -9.747, 4.597], [-7.969, -7.785, 4.614], [-7.966, -9.742, 4.59], [-1.598, -2.596, 4.602], [-1.6, -4.552, 4.589], [-4.785, -2.591, 4.611], [-4.784, -4.544, 4.577], [-4.799, -5.192, 6.403], [-4.759, 0.005, 6.424], [-7.996, -5.189, 6.429], [-1.586, 0.004, 6.439], [-4.761, -7.148, 6.431], [-1.617, -1.95, 6.438], [-7.953, -7.147, 6.466], [-4.804, -1.951, 6.462], [-6.392, -4.549, 7.291], [-3.227, -4.54, 7.324], [-3.156, -9.729, 7.318], [-6.365, -9.749, 7.357], [-3.176, -7.773, 7.388], [-6.339, -7.796, 7.378], [-6.416, -2.6, 7.374], [-3.205, -2.581, 7.385], [-6.399, -5.212, 9.11], [-6.301, 0.006, 9.122], [-3.306, -5.176, 9.156], [-3.149, 0.038, 9.222], [-6.23, -7.158, 9.215], [-3.198, -7.122, 9.25], [-3.199, -1.923, 9.247], [-6.504, -1.94, 9.225], [-1.645, -4.483, 9.892], [-4.69, -9.704, 10.008], [-4.89, -4.492, 10.044], [-4.848, -2.517, 10.137], [-7.903, -7.625, 10.19], [-7.937, -9.642, 10.148], [-4.683, -7.831, 10.191], [-1.691, -2.617, 10.155], [-3.771, -9.981, 11.793], [-1.898, -4.835, 11.797], [-5.473, -4.648, 11.88], [-7.398, -9.77, 12.019], [-2.063, -2.885, 12.143], [-3.815, -8.135, 12.242], [-6.844, -7.031, 12.466], [-5.23, -1.828, 12.525], [-2.645, -1.278, 13.166], [-4.212, -6.482, 13.198], [-3.603, -3.79, 13.566], [-5.324, -9.022, 13.583], [-8.853, -8.345, 13.997], [-7.171, -3.154, 13.915], [-0.275, -0.498, 14.352], [-1.814, -5.692, 14.377], [-4.761, -2.228, 15.211], [-6.369, -7.43, 15.252], [-5.551, -4.854, 15.142], [-7.186, -10.05, 15.18], [-2.845, -4.038, 16.104], [-4.457, -9.239, 16.13], [-2.261, -1.425, 16.042], [-3.836, -6.613, 16.04], [-5.766, -0.614, 17.071], [-7.338, -5.805, 17.074], [-6.754, -3.168, 16.957], [-8.356, -8.369, 17.016], [-6.469, -10.16, 17.954], [-4.86, -4.988, 17.901], [-4.077, -2.346, 17.928], [-5.669, -7.56, 17.962], [-1.402, -1.564, 18.854], [-3.021, -6.747, 18.845], [-3.973, -9.276, 18.872], [-2.402, -4.103, 18.743]]}}], "notes_on_the_results": {"notes": ["in cell 1 one or more of the contact's atoms have at least four N neighbours, as in their nitride, which the mixed layer's thickness can miss; the barrier is that of this reacted interface", "in its cell the two crystals have mixed, so the interface isn't abrupt: the barrier there is that of the mixed layer found, and not of the contact's own crystal and face, and the interface energy includes the heat of that reaction, as far as this thin cell and short search let it go", "the search could add or remove atoms at the chemical potentials given, as if from a reservoir, and the interface energy includes what that gained; had the two crystals been their only source, with pure elements left over, the same cells would give 1.12 J/m², or less if those elements reacted in turn"]}, "run_times": ["structure search with the learned potential PET-MAD (187 atoms): 821 s on 16 vCPUs (AMD EPYC).", "r²SCAN relaxation in our DFT code (187 atoms): 361 s on 16 vCPUs (AMD EPYC).", "r²SCAN single point in our DFT code (187 atoms): 1,304 s on 16 vCPUs (AMD EPYC)."]}